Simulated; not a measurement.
{"formula": "Li3PaPu3S8", "space_group": "R-3m", "property": "refractive index and optical absorption", "method": {"name": "r²SCAN by independent particles, moved to HSE06's gap, without excitons, local fields, phonons or spin–orbit coupling", "program": "dft", "known_error": "In our test on PbTe, whose gap spin–orbit coupling nearly closes, this method falsely made it a solar cell of 28% efficiency."}, "notes": ["Spin–orbit coupling, which is left out, splits a partly filled f shell, and may change the gap and this spectrum markedly.", "The onsets share the error of HSE06's gap. We have no test on such magnets, and in our tests on four magnetic dioxides of actinides HSE06 missed the measured gap by 0.3 eV on average.", "Coordinates of k are in the reciprocal axes of the conventional cell.", "The remaining notes are on the crystal's structure and ground state.", "Few compounds of Pa have been made, so a missing competing phase is likelier than usual.", "A partly filled 5f shell has several states in r²SCAN, and a calculation can end in one that is up to 0.1 eV per atom above the lowest, with another gap and another ranking of the magnetic orders.", "The ground state's moments on protactinium and plutonium are the spins alone, without the orbital moments that spin–orbit coupling brings. The real moments on protactinium and plutonium, and their order, may be quite different, or they may vanish.", "r²SCAN puts the filled 5f levels of protactinium and plutonium too high and the empty ones too low, so the real gap may be much wider than r²SCAN's.", "The ground state's two gaps alone don't show whether spin–orbit coupling has inverted the bands.", "r²SCAN can choose the wrong magnetic order, or give one to a crystal that really has none."], "caution": "Some of these results are doubtful; see the notes after them.", "structure": {"cell": {"a": 8.108, "c": 18.306}, "sites": [["Li", "9d", 0.5, 0, 0.5], ["Pa", "3a", 0, 0, 0], ["Pu", "9e", 0.5, 0, 0], ["S", "6c", 0, 0, 0.2506], ["S", "18h", 0.1597, 0.8403, 0.0819]], "relaxed_in": "r²SCAN", "starting_structure": "a calculated one from the Alexandria database"}, "values": {"refractive_index_at_long_wavelengths": 2.78, "electronic_permittivity": 7.74, "refractive_index_at_589_nm": 2.62, "refractive_index_at_589_nm_by_polarisation": {"across c": 2.74, "along c": 2.37}, "birefringence_at_long_wavelengths": 0.697, "birefringence_at_589_nm": 0.368, "abbe_number": null, "onset_of_direct_absorption_at_1_per_μm_eV": 1.18, "onset_above_band_gap_eV": 0.0, "onset_of_direct_absorption_at_10_per_μm_eV": 1.18, "direct_absorption_at_589_nm_per_μm": 8.1, "efficiency_of_an_ideal_solar_cell_0.5_μm_thick_by_direct_absorption_percent": 32.6}, "ground_state": {"method": "r²SCAN", "program": "dft", "energy_above_hull_meV_per_atom": 33, "magnetic_order": "ferromagnetic", "kind_of_order_is_decided_in_this_method": false}, "notes_on_the_results": {"notes": ["Spin–orbit coupling takes much of r²SCAN's gap, so this spectrum, which lacks it, may be far from the real one.", "Every transition is moved up by 0.99 eV, which makes the least direct gap 1.18 eV, as in HSE06. That is also its band gap.", "The transition across r²SCAN's least direct gap, at a point near k = (0.29, 0, 0), is forbidden or nearly so: its Kane energy 2|p|²/m is under 0.01 eV. No transition at that point up to 3.0 eV higher has a mean Kane energy of 1 eV. But absorption is strong just above that gap, so the transition across the least direct gap doesn't describe the edge.", "Up to 8 eV, the mean ε₂, smoothed by 0.1 eV, has peaks of 8.3 at 1.2 eV, 3.9 at 2.4 eV, 2.6 at 3.4 eV and 6.0 at 6.2 eV.", "Light of 589 nm lies above the direct gap, so the index there is the real part of a complex one, which we haven't tested and which can change fast with the wavelength. The mean index doesn't rise from 656 nm to 486, where it is 2.55 and 2.13, so it has no Abbe number.", "Sunlight (AM1.5G) offers 41.1 mA/cm² above the band gap of 1.18 eV, of which a film 500 nm thick on a mirror, with no reflection at its front, absorbs 40.1. With only the radiative loss of a perfect absorber with that gap, a film's efficiency would be 32.6%. That is as uncertain as the absorption near the edge.", "The shift exceeds the gap that it corrects, so the strength of the absorption near the edge is uncertain. Where that absorption is strong, the index is uncertain too, even at long wavelengths. In a magnet one shift for all transitions is crude, and those within an ion's own shell, which colour many such crystals, are missing. With Pa and Pu, spin–orbit coupling could lower the edge by anything from almost nothing to about 1.2 eV, and no value from this spectrum is corrected for that. If p, d or f levels of Pa and Pu form a band edge, spin–orbit coupling mixes them, which can brighten a weak or forbidden transition, though not one that parity forbids. r²SCAN misplaces the f levels of Pa and Pu, so the transitions from or to them are unreliable.", "The remaining notes are on the crystal's structure and ground state.", "The magnetic order is undecided, since the lowest states are too close to rank with confidence."]}, "run_times": {"this_property": ["HSE06 single point with band energies, 2 runs (15 atoms, 3×3×3 k-mesh, bands at 5 k-points, spin-polarised): 4.9 to 7.2 min each on 16 vCPUs (Intel Xeon).", "PBEsol+U single point, 6 runs (15 atoms, 9 k-points, spin-polarised): 27 s to 3.9 min each on 4 vCPUs (Intel Xeon), summing to 14 min.", "PBEsol+U search for the lowest filling of the orbitals (15 atoms, 9 k-points, spin-polarised, light settings): 2.5 min on 4 vCPUs (Intel Xeon).", "r²SCAN single point with independent-particle optics, 2 runs (15 atoms, 128 k-points, spin-polarised): 56 s (1 k-point for the optics, 67 empty bands) and 17 min (113 empty bands, k·p interpolation between the k-points) on 16 vCPUs (Intel Xeon).", "Together these used 9.1 vCPU-hours."]}}